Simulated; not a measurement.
{"material": "amorphous Si₇₄N₁₇O₉ at 2.383 g/cm³", "nominal_atomic_percent": {"N": 17.0, "O": 9.0, "Si": 74.0}, "how_its_cells_were_made": "Learned potentials (NEPs) cooled 6 melts of about 100 atoms (starting temperature 2900 to 3400 K) at 5.1 to 22 K/ps, at the stated density. Of several coolings of each, the amorphous one of lowest energy was annealed by the learned potential PET-MAD. The amorphous ones were 6 from NEP89. VASP, in r²SCAN+rVV10 without spin, then relaxed each glass's atoms at 0 K. Springs hindered gas molecules from forming while it was hot. The density is an input. So fast a quench leaves far more dangling bonds than a real film has, and the composition may really crystallise or unmix.", "cell": "Number 1 of 6. One cell's values scatter about the glass's.", "atoms_in_the_cell": {"N": 16, "O": 9, "Si": 72}, "structure": {"method": "A learned potential's quench, last relaxed in r²SCAN+rVV10 by our DFT code.", "cubic_cell_side_angstrom": 11.854, "positions_angstrom": {"N": [[7.5, 0.96, 6.73], [5.21, 4.57, 4.25], [7.49, 2.67, 4.56], [7.76, 10.6, 5.21], [8.88, 0.24, 0.22], [9.66, 0.86, 4.91], [10.59, 11.21, 10.05], [5.29, 2.78, 6.3], [3.29, 10.51, 5.56], [7.84, 0.39, 2.86], [5.66, 0.57, 4.63], [9.64, 11.18, 7.35], [5.49, 1.45, 8.64], [6.34, 10.9, 0.94], [8.44, 1.03, 9.31], [6.35, 9.79, 3.33]], "O": [[1.64, 5.12, 8.43], [6.74, 6.94, 8.98], [6.13, 4.36, 8.36], [3.68, 3.46, 8.4], [11.77, 3.13, 8.84], [4.18, 5.98, 8.9], [11.06, 5.49, 9.58], [5.64, 6.45, 6.71], [11.29, 4.98, 7.02]], "Si": [[8.23, 3.47, 11.78], [5.71, 5.95, 8.25], [9.99, 8.0, 8.47], [0.32, 10.64, 3.56], [7.91, 1.22, 10.96], [7.55, 7.76, 11.71], [4.21, 3.35, 5.05], [8.01, 11.23, 1.44], [7.81, 8.18, 9.41], [7.25, 9.0, 4.66], [2.74, 10.97, 3.97], [10.71, 9.8, 7.08], [5.17, 5.96, 1.48], [10.47, 2.97, 2.73], [4.41, 9.96, 8.72], [8.53, 5.78, 3.17], [10.53, 3.58, 0.5], [3.07, 4.79, 9.16], [0.94, 7.5, 5.38], [10.72, 5.04, 3.69], [6.59, 10.3, 9.29], [9.98, 0.34, 8.75], [10.98, 9.49, 9.96], [2.0, 1.77, 11.1], [6.79, 11.34, 3.95], [1.84, 3.79, 2.89], [1.06, 1.62, 5.97], [1.25, 8.24, 9.67], [11.03, 8.94, 4.8], [0.45, 5.17, 0.25], [4.0, 0.39, 8.44], [5.96, 11.64, 11.24], [2.43, 7.21, 3.48], [6.75, 3.01, 1.67], [11.58, 6.72, 10.59], [5.51, 9.59, 1.81], [6.47, 1.75, 5.63], [5.2, 3.04, 7.98], [0.68, 1.73, 2.61], [3.27, 9.34, 2.45], [4.19, 1.18, 3.86], [7.55, 5.63, 0.92], [6.86, 4.1, 3.76], [0.19, 5.3, 5.6], [0.74, 5.83, 2.44], [11.37, 0.74, 4.47], [11.84, 1.66, 0.37], [8.71, 11.76, 6.05], [3.69, 4.04, 1.39], [4.67, 6.23, 3.77], [3.77, 0.5, 0.09], [8.72, 1.69, 3.7], [2.48, 10.37, 0.5], [0.06, 1.65, 8.12], [2.67, 11.82, 6.58], [1.87, 8.23, 7.39], [8.88, 8.98, 1.43], [0.17, 10.28, 1.18], [4.69, 1.93, 1.68], [2.41, 4.08, 11.29], [5.2, 7.9, 0.13], [1.77, 0.47, 9.23], [1.11, 10.46, 7.82], [1.93, 3.72, 5.24], [10.57, 11.7, 11.73], [10.83, 8.53, 0.19], [7.03, 0.57, 8.35], [3.35, 8.95, 10.63], [0.06, 4.69, 8.48], [9.07, 8.03, 3.62], [5.45, 7.66, 5.58], [3.84, 9.15, 6.55]]}}, "density": {"method": "It's an input.", "g_per_cm3": 2.38}, "pressure": {"method": "The static pressure at that density, in r²SCAN+rVV10 by our DFT code.", "known_error": "It was within 1.5 GPa of VASP's in 19 films. It depends on the quench, and isn't a prediction of a deposited film's stress.", "gpa": -1.2}, "thermal_conductivity": {"method": "Calculated by the harmonic theory of Allen and Feldman, in r²SCAN+rVV10 without spin, by our plane-wave PAW DFT code. That relaxed the cell's atoms again at its volume, to 0.003 eV/Å, and found its force constants by perturbation theory, at 500 eV and the k-point (¼, ¼, ¼). They were interpolated to 4×4×4 wavevectors, with the long-ranged forces of the Born charges. A mode's diffusivity sums its couplings to the others by the heat flux, and we gave that sum's delta function a Gaussian's standard deviation of 1.3 meV, which is four spacings of the lower half of the modes. The modes have Bose–Einstein statistics, and the structure is frozen at every temperature. Anharmonicity, the long free paths of sound waves, any electrons' heat and a film's interfaces are left out.", "known_error": "It failed its check, and can read far too low. For 17 films of silicon nitride, silicon and carbon at room temperature, it gave a median 0.7 of the measured value, and 0.4 to 1.0 for eight in ten. It told them apart no better than one constant does. Hydrogenated silicon came out at a third of the measured value, and a bulk diamond-like carbon at under a tenth. Three carbon films read 0.8 to 1.5 at room temperature, and 0.4 to 0.9 at 100 K.", "cautions": ["Some of these results are doubtful; see the notes after them."], "at_300_k_w_per_m_k": 0.741, "along_x_y_and_z_at_300_k_w_per_m_k": [0.716, 0.755, 0.752], "by_temperature_w_per_m_k": {"100 K": 0.408, "150 K": 0.558, "200 K": 0.649, "250 K": 0.705, "300 K": 0.741, "400 K": 0.783, "500 K": 0.804, "600 K": 0.817}, "notes_on_the_results": {"cautions": ["In this cell, halving or doubling the Gaussian changes the value at 100 K by 12%."]}}, "dielectric_response": {"method": "Perturbation theory in r²SCAN+rVV10 by our DFT code, on a shifted 2×2×2 mesh, with the ions' part from the harmonic modes at Γ. One soft mode can dominate that part in a cell.", "known_error": "These weren't checked against measurements, and defect levels in a quenched cell's gap can inflate them. In 16 cells the electronic constant was a median 7% above that of a method in VASP, and the static one 11%.", "electronic_dielectric_constant": 12.0, "static_dielectric_constant": 15.2, "mean_born_charges_e": {"N": -3.22, "O": -2.43, "Si": 1.02}}, "run_times": ["r²SCAN+rVV10 relaxation, perturbation theory with a field and Allen–Feldman sums in our DFT code (97 atoms): 876 s on 16 vCPUs (AMD EPYC)."]}